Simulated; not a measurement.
{"formula": "MoPd6Ga", "space_group": "P4/mmm", "property": "altermagnetism and spin splitting", "method": {"name": "r²SCAN", "program": "dft", "known_error": "Its classing of a given order agreed with a second analysis for all 137 antiferromagnets in our tests, so it is as sure as the calculated order and structure."}, "notes": ["In the calculated order, spins are parallel out to 5.51 Å, and opposed in 1/3 of the Mo–Mo pairs at 7.79 Å and in half at 8.71 Å. The real crystal's pattern can be another.", "The remaining notes are on the crystal's structure and ground state.", "r²SCAN can give a metal moments that are too large, or that the real one lacks, and can choose the wrong order."], "values": {"is_altermagnet": false, "largest_spin_moment_within_a_sphere_μB": 0.98}, "structure": {"cell": {"a": 3.897, "c": 7.796}, "sites": [["Mo", "1a", 0, 0, 0], ["Pd", "1c", 0.5, 0.5, 0], ["Pd", "1d", 0.5, 0.5, 0.5], ["Pd", "4i", 0, 0.5, 0.2473], ["Ga", "1b", 0, 0, 0.5]], "relaxed_in": "r²SCAN", "starting_structure": "a calculated one from the Alexandria database"}, "ground_state": {"method": "r²SCAN", "program": "dft", "energy_above_hull_meV_per_atom": 45, "magnetic_order": "antiferromagnetic"}, "notes_on_the_results": {"notes": ["It isn't an altermagnet, since a translation takes one spin's atoms to the other's, which makes the two spins' bands the same at every k-point. None of the orders that were searched is one."]}}